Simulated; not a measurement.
{"formula": "Co(VO)2(PO4)2", "space_group": "P2_1/c", "property": "band gap", "method": {"name": "HSE06, without phonons or spin–orbit coupling", "program": "dft", "known_error": "In our tests on 44 magnetic insulators of 3d metals, HSE06 missed the measured gap, mostly an edge of absorption, by 0.7 eV on average, and was usually too wide."}, "notes": ["Whether the gap is direct is judged in the zone of the magnetic cell, which is twice as large as the crystal's primitive cell and folds its bands.", "Excitations within a partly filled d shell can absorb light far below this gap.", "The remaining notes are on the crystal's structure and ground state.", "r²SCAN+U can choose the wrong magnetic order, or give one to a crystal that really has none."], "structure": {"cell": {"a": 6.341, "b": 7.333, "c": 7.349, "beta": 89.9}, "sites": [["Co", "2a", 0, 0, 0], ["V", "4e", 0.2592, 0.2203, 0.3304], ["P", "4e", 0.2512, 0.6218, 0.1253], ["O", "4e", 0.0572, 0.7502, 0.6199], ["O", "4e", 0.2245, 0.0055, 0.7923], ["O", "4e", 0.2334, 0.1628, 0.1135], ["O", "4e", 0.2617, 0.5089, 0.9519], ["O", "4e", 0.4434, 0.7451, 0.1448]], "relaxed_in": "r²SCAN+U (U = 2.3 eV on Co and 1 eV on V)", "starting_structure": "a calculated one from the Materials Project"}, "values": {"band_gap_eV": 3.36, "gap_type": "indirect", "least_direct_gap_eV": 3.4, "sizes_of_the_largest_moments_within_atomic_spheres_μB": {"Co": 2.63, "V": 0.75}}, "ground_state": {"method": "r²SCAN+U", "program": "dft", "energy_above_hull_meV_per_atom": 0, "band_gap_eV": 1.77, "magnetic_order": "antiferromagnetic"}, "run_times": {"this_property": ["HSE06 single point with band energies (60 atoms, 12 k-points, bands at 3 k-points, spin-polarised): 2.2 min on 32 vCPUs (AMD EPYC)."]}}